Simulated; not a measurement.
{"formula": "Cs2LiGeCl5", "space_group": "Cmc2_1", "property": "band gap", "method": {"name": "HSE06, without phonons or spin–orbit coupling, but for the values that name the coupling", "program": "dft", "known_error": "In our tests on 31 oxides and halides of Zn, Cd, Ga, In, Ge, Sn or Sb, HSE06's gap was nearly always narrower than the measured one, by 0.55 eV on average."}, "notes": ["HSE06's band edges were sought on its k-mesh, at points where the ground state's bands lie at or near their edges, and where its own levels pointed to a narrower gap. So a place that symmetry doesn't fix is usually taken from those bands, and is only rough.", "Coordinates of k are in the reciprocal axes of the conventional cell."], "structure": {"cell": {"a": 4.143, "b": 19.417, "c": 13.486}, "sites": [["Cs", "4a", 0, 0.1009, 0], ["Cs", "4a", 0, 0.1302, 0.3912], ["Li", "4a", 0, 0.4344, 0.2252], ["Ge", "4a", 0, 0.213, 0.6725], ["Cl", "4a", 0, 0.06, 0.6374], ["Cl", "4a", 0, 0.2754, 0.0446], ["Cl", "4a", 0, 0.3109, 0.3045], ["Cl", "4a", 0, 0.3355, 0.6926], ["Cl", "4a", 0, 0.4975, 0.3679]], "relaxed_in": "r²SCAN+rVV10", "starting_structure": "a calculated one from the Alexandria database"}, "values": {"band_gap_eV": 3.8, "gap_type": "indirect", "valence_top_at": "near k = (0.33, 0.86, 0)", "conduction_bottom_at": "zone-boundary point k = (0, 1, 0)", "least_direct_gap_eV": 4.17, "least_direct_gap_at": "zone-boundary point k = (0, 1, 0)", "band_gap_with_spin_orbit_eV": 3.79}, "ground_state": {"method": "r²SCAN+rVV10", "program": "dft", "energy_above_hull_meV_per_atom": 61, "band_gap_eV": 3.13, "magnetic_order": "none"}, "notes_on_the_results": {"notes": ["The gap with spin–orbit coupling is HSE06's, less the 0.01 eV that the coupling takes from the gap in r²SCAN on this structure."]}, "run_times": {"this_property": ["HSE06 single point with band energies (18 atoms, 10 k-points, bands at 6 k-points): 51 s on 16 vCPUs (Intel Xeon).", "r²SCAN single point, 2 runs (18 atoms): 18 s (20 k-points) and 51 s (80 k-points) on 4 vCPUs (Intel Xeon).", "r²SCAN single point with band energies, 2 runs (18 atoms, 20 k-points): 20 s (bands at 27 k-points) and 25 s (bands at 55 k-points) on 16 vCPUs (Intel Xeon).", "r²SCAN single point with band energies (18 atoms, 20 k-points, bands at 14 k-points): 31 s on 4 vCPUs (Intel Xeon).", "r²SCAN+SOC single point with band energies (18 atoms, 20 k-points, with a search for the band edges over many further k-points): 2.5 min on 16 vCPUs (Intel Xeon).", "Together these used 72 vCPU-minutes.", "Of these, the runs added for a study of the band edges with spin–orbit coupling (methods run: r²SCAN, r²SCAN+SOC) used 59 vCPU-minutes.", "A calculation may also rest on runs that weren't added for it."]}}